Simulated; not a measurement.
{"formula": "C2H7Cl2MnNO2", "space_group": "C2/c", "property": "effective masses", "method": {"name": "r²SCAN+U+rVV10 without spin–orbit coupling or phonons, as the bare bands' conductivity masses, averaged over each edge's carriers at 300 K", "program": "The DFT code and BoltzTraP2 26.3.1"}, "notes": ["A carrier's mass is the harmonic mean over directions.", "The distance to the next band is the least at one k-point, among the states within 0.1 eV of the edge.", "The moments are held in their order, which a real crystal may have lost at 300 K. Another order, even of nearly the same energy, can halve or double a heavy mass.", "Values are capped at 50 mₑ. A heavier mass is only rough, and the interpolation's noise can make it far too light.", "These masses can depend strongly on the U, and with the same U two codes differed by a quarter in one of our tests. Real carriers in such a crystal may hop as small polarons, which are left out.", "Coordinates of k are in the reciprocal axes of the conventional cell.", "The remaining notes are on the crystal's structure and ground state.", "In our tests on oxides of divalent Mn or Ni, the gap in r²SCAN with a U was mostly too narrow, by up to 1.8 eV.", "r²SCAN+U+rVV10 can choose the wrong magnetic order, or give one to a crystal that really has none."], "caution": "Some of these results are doubtful; see the notes after them.", "structure": {"cell": {"a": 15.122, "b": 6.952, "c": 13.265, "beta": 107.24}, "sites": [["N", "8f", 0.0947, 0.1059, 0.4064], ["H", "8f", -0.0086, 0.2685, 0.8551], ["H", "8f", -0.0007, 0.4792, 0.3757], ["H", "8f", 0.024, 0.1032, 0.3914], ["H", "8f", 0.0663, 0.3624, 0.9735], ["H", "8f", 0.1165, -0.0171, 0.3758], ["H", "8f", 0.1141, 0.2288, 0.3737], ["H", "8f", 0.1255, 0.1091, 0.4862], ["Mn", "8f", 0.2473, 0.3561, 0.2471], ["C", "8f", 0.0384, 0.3868, 0.8886], ["C", "8f", 0.118, 0.3923, 0.8427], ["O", "8f", 0.1468, 0.4464, 0.3216], ["O", "8f", 0.1528, 0.2329, 0.8282], ["Cl", "8f", 0.1302, 0.1015, 0.1456], ["Cl", "8f", 0.1959, 0.3887, 0.6077]], "relaxed_in": "r²SCAN+U+rVV10 (U = 1.7 eV on Mn)", "starting_structure": "a measured one from the Crystallography Open Database"}, "values": {"electron_mass_mₑ": 7.2, "electron_masses_by_direction_mₑ": {"along a": 4.0, "along b": 6.4, "normal to the ab plane": "over 50"}, "electron_density_of_states_mass_mₑ": 8.4, "effective_density_of_conduction_states_at_300_K_per_cm3": 6.1e+20, "conduction_bottom_at": "zone-boundary point k = (0.5, 0.5, −0.5)", "distance_to_the_next_conduction_band_of_its_spin_eV": 0.0, "hole_mass_mₑ": 22, "hole_masses_by_direction_mₑ": {"along b": 7.8, "at 6° from a": "over 50", "at 6° from the normal to the ab plane": "over 50"}, "hole_density_of_states_mass_mₑ": 15, "effective_density_of_valence_states_at_300_K_per_cm3": 1.5e+21, "valence_top_at": "zone-boundary point k = (0.5, 0.5, −0.5)", "distance_to_the_next_valence_band_of_its_spin_eV": 0.0}, "ground_state": {"method": "r²SCAN+U+rVV10", "program": "dft", "energy_above_hull_meV_per_atom": 44, "magnetic_order": "antiferromagnetic"}, "notes_on_the_results": {"notes": ["Electrons, whose edge lies at the zone-boundary point k = (0.5, 0.5, −0.5): 4.00 mₑ along a, 6.44 along b and 89 normal to the ab plane, with a harmonic mean of 7.20. Their density-of-states mass, with all bands and valleys, is 8.38 mₑ. At the edge's own wavevector, the next band of its spin lies 0.16 eV higher. Among the states within 0.1 eV of the edge, that vertical distance falls to zero.", "Holes, whose edge lies at the zone-boundary point k = (0.5, 0.5, −0.5): 7.85 mₑ along b, 92 at 6° from a and 810 at 6° from the normal to the ab plane, with a harmonic mean of 21.5. Their density-of-states mass, with all bands and valleys, is 15.0 mₑ. At the edge's own wavevector, the next band of its spin lies 0.03 eV lower. Among the states within 0.1 eV of the edge, that vertical distance falls to zero."], "on_the_method": {"known_error": "We have no test on magnets or on bands as narrow as its electrons' and holes', whose masses depend strongly on the functional and the U, and whose real carriers often hop as small polarons."}}, "run_times": {"this_property": ["r²SCAN+U+rVV10 single point with band energies, 6 runs (60 atoms, 64 k-points, spin-polarised): from 55 s (bands at 1 k-point) to 8.1 min (bands at 320 k-points) on 16 vCPUs (AMD EPYC), summing to 25 min.", "BoltzTraP2, band interpolation and Boltzmann transport (60 atoms, 18 bands, 234 irreducible k-points): 6 s on 4 vCPUs (Intel Xeon).", "Together these used 6.5 vCPU-hours."]}}